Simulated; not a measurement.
{"formula": "Lu2(CN2)3", "space_group": "R32", "property": "orbital make-up of the electronic states", "method": {"name": "r²SCAN, with Löwdin's projections of the states", "program": "our DFT code", "known_error": "In our tests on 61 crystals, our DFT code and VASP agreed within 0.05 eV on a centre and 1 point on a share nine times in ten, but another choice of orbitals often changes a share by 10 to 60% of itself, and typically moves a centre by 0.1 eV, or by 0.3 for an early metal's d and 0.7 for a metal's p."}, "notes": ["Our DFT code projects the states on free atoms' orbitals, made orthogonal by Löwdin's method, and our own script averages over energy, so counts and shares are approximate.", "A shell's centre is the mean energy of the middle 80% of its filled states, over all its element's atoms, and its marks are the means around their 10% and 90% points. Its count includes its share of the bonds, so a formally empty shell has one too.", "What a shell has below the lowest energy that is counted, as in the 2s bands of N, O and F, is left out, so its count can be short.", "Energies are from the valence-band top, and states are counted down to −12 eV. A shell may have gaps between its marks, so its centre is a mean and needn't be a level. Weight in a distant band can pull a mark far out, and the centre too.", "The shares of the highest filled and the lowest empty state are means over any states that are degenerate with them. Those within 0.3 eV can differ, since a flatter band nearby can outweigh that state.", "The rest of the states lies in shells that aren't named, such as most elements' outer s, or in no orbital, as between the atoms. Most metals' empty p shells aren't projected on, so their neighbours' counts and shares take in part of that weight.", "The d shell of Lu is wide enough to take in part of the neighbours' states, so its weight in the filled states can be too high.", "r²SCAN puts Lu's filled 4f levels too high, so their centre is too shallow, and their share of the highest filled states can be too high.", "These states are calculated without spin–orbit coupling, which would split Lu 4f.", "The remaining notes are on the crystal's structure and ground state.", "A real form can lie above another if it is made at high pressure or temperature. DFT can also misrank two forms, as r²SCAN puts rutile above anatase, and hcp Co above bcc.", "The gap in r²SCAN is typically 20 to 30% too narrow, by our tests."], "structure": {"cell": {"a": 6.223, "c": 14.921}, "sites": [["Lu", "6c", 0, 0, 0.173], ["C", "9d", 0.2865, 0, 0], ["N", "18f", 0.0059, 0.4287, 0.5915]], "relaxed_in": "r²SCAN", "starting_structure": "a calculated one from the Materials Project"}, "values": {"filled_shells": {"Lu 5d": {"electrons_per_atom": 1.3, "centre_eV": -3.87, "lower_mark_eV": -6.5, "upper_mark_eV": -0.9}, "Lu 4f": {"electrons_per_atom": 14.0, "centre_eV": -2.93, "lower_mark_eV": -3.1, "upper_mark_eV": -2.8}, "C 2p": {"electrons_per_atom": 1.9, "centre_eV": -4.72, "lower_mark_eV": -5.7, "upper_mark_eV": -3.7}, "N 2p": {"electrons_per_atom": 3.9, "centre_eV": -3.31, "lower_mark_eV": -6.4, "upper_mark_eV": -0.5}}, "shares_within_0.3_eV_of_the_valence_band_top_percent": {"N 2p": 92, "Lu 5d": 3, "Lu 4f": 2, "C 2p": 1, "the rest": 2}, "shares_within_0.3_eV_of_the_conduction_band_bottom_percent": {"Lu 5d": 56, "C 2p": 23, "N 2p": 8, "the rest": 13}, "shares_of_the_highest_filled_state_percent": {"N 2p": 95, "Lu 4f": 3, "Lu 5d": 1, "the rest": 1}, "shares_of_the_lowest_empty_state_percent": {"Lu 5d": 58, "C 2p": 24, "N 2p": 6, "the rest": 12}}, "ground_state": {"method": "r²SCAN", "program": "our DFT code", "energy_above_hull_meV_per_atom": 47, "magnetic_order": "none"}, "notes_on_the_results": {"notes": ["The remaining notes are on the crystal's structure and ground state.", "The crystal lies 47 meV per atom above another structure of this formula, a measured one (COD 4306067) in space group R-3c."]}, "run_times": {"this_property": ["Our DFT code, r²SCAN single point with density of states (11 atoms, 5×5×5 k-mesh, 11×11×11 k-mesh for the density of states): 19 s on 16 vCPUs (AMD EPYC)."]}}